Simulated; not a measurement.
{"material": "GaN with Ca on 8.33% of the cation sites and Zr on 8.33% of the cation sites, stress-free", "wanted": "its permittivity, stiffness and piezoelectric constants", "series": ["Wurtzites with 4 Ca on cation sites and 4 Zr on cation sites, in a cell of 48 formula units, stress-free: the host changes", "GaN with 4 X on cation sites and 4 Zr on cation sites, in a cell of 48 formula units, stress-free: the element X changes", "GaN with 4 Ca on cation sites and 4 X on cation sites, in a cell of 48 formula units, stress-free: the element X changes", "GaN with n Ca on cation sites and n Zr on cation sites, in a cell of 48 formula units, stress-free: the number n changes"], "method": "Plane-wave PAW DFT in our DFT code, at 0 K, in a neutral periodic cell of 48 formula units, Ga40Ca4Zr4N48, with a smooth cutoff centred at 570 eV (510 in HSE06). Structures were searched with the learned potential PET-MAD, and relaxed on the forces of r²SCAN+rVV10. The cations are in one fixed quasi-random arrangement. The cell's a and c are relaxed, and it keeps its hexagonal shape. Values in r²SCAN, PBEsol, LDA and HSE06 are each relaxed again in that functional, on its own lattice. Gaps are between the last filled and the first empty level on four k-points that include Γ, after a search for lower electronic states. Optical permittivities and Born charges are by perturbation theory, on k-points that our DFT code refines. The ions' harmonic response, the stiffness and the Berry phases are by finite differences on a shifted 2×2×2 k-mesh, and in HSE06 on those four points.", "definitions": "Permittivities are relative and at fixed strain, stiffnesses are at fixed field, and piezoelectric constants are the proper ones. All are those of one domain, with no part from moving walls, hopping defects or a change of phase. Axis 3 is c, from a cation to the anion that it bonds along c, and the tensors are averaged about it. d33f = e33/C33 and e31f = e31 − e33·C13/C33 are a clamped film's, kt² = e33²/(e33² + ε₀·ε33·C33), and the sound speed is the longitudinal one at open circuit. The effective polar frequency is that at which one vibration with all the Born charges' strength would give the ions' part of the permittivity. The shifts are means along axis 3, for a field or a strain along it, and linearity is tested only there. Coordinations are Hoppe's effective ones.", "known_errors": ["Mean errors of r²SCAN+rVV10 against measurements at room temperature, with marks that were set beforehand: undoped wurtzites' stiffness, 5% on 15 values (mark 10%); undoped wurtzites' piezoelectric constants, 17% on 6 values (mark 20%); undoped wurtzites' static permittivity, 8% on 5 values (mark 15%); d33 in wurtzite alloys other than AlScN, 57% on 4 values (mark 30%), which misses; their gain in d33, 37% on 6 changes with doping (mark 50%); wurtzites' optical permittivity, 12% on 11 values (mark 10%) and 37% on 5 changes with doping (mark 50%), which misses.", "For GaN alone, the sizes were off by these amounts: static permittivity +0 to +1% (2 values); stiffness −2 to +5% (5 values); optical permittivity +1% (1 value).", "Most alloys' measured values are films' or resonators', and laboratories differ by up to about half, so that error may not all be the method's. Strained films, GaN's piezoelectric constants and hosts other than AlN, GaN and ZnO weren't checked against measurements.", "Against denser k-meshes, in three alloys, the semilocal permittivities, stiffnesses and e33 moved by 0.2% at most, and the shears' e by under 2%.", "In 8 polar cells VASP, along our DFT code's patterns of shifts, differed on average by 12.6% in the ions' part of ε33, 1.2% in e33 and 0.3% in C33.", "In 12 nitride alloys, the standard deviation between two or three quasi-random arrangements was 0 to 8% in e33, 1 to 12% in d33f and 0 to 5% in ε33."], "phases": {"wurtzite": {"static_permittivity_33": {"r²SCAN+rVV10": 12.61, "r²SCAN": 12.73, "PBEsol": 13.44, "LDA": 12.94, "HSE06": 12.33}, "static_permittivity_11": {"r²SCAN+rVV10": 10.58, "r²SCAN": 10.66, "PBEsol": 11.22, "LDA": 10.84, "HSE06": 10.22}, "optical_permittivity_33": {"r²SCAN+rVV10": 5.9, "r²SCAN": 5.89, "PBEsol": 6.46, "LDA": 6.3, "HSE06": 5.49}, "optical_permittivity_11": {"r²SCAN+rVV10": 5.73, "r²SCAN": 5.72, "PBEsol": 6.26, "LDA": 6.11, "HSE06": 5.34}, "e33_C_per_m2": {"r²SCAN+rVV10": 1.14, "r²SCAN": 1.07, "PBEsol": 1.12, "LDA": 1.2, "HSE06": 1.1}, "e31_C_per_m2": {"r²SCAN+rVV10": -0.48, "r²SCAN": -0.44, "PBEsol": -0.46, "LDA": -0.51, "HSE06": -0.44}, "e15_C_per_m2": {"r²SCAN+rVV10": -0.33, "r²SCAN": -0.3, "PBEsol": -0.31, "LDA": -0.35, "HSE06": -0.3}, "d33_pm_per_V": {"r²SCAN+rVV10": 5.7, "r²SCAN": 5.4, "PBEsol": 6.0, "LDA": 6.1, "HSE06": 5.4}, "d31_pm_per_V": {"r²SCAN+rVV10": -2.6, "r²SCAN": -2.4, "PBEsol": -2.7, "LDA": -2.8, "HSE06": -2.4}, "d15_pm_per_V": {"r²SCAN+rVV10": -4.2, "r²SCAN": -3.8, "PBEsol": -4.2, "LDA": -4.5, "HSE06": -3.7}, "d33f_pm_per_V": {"r²SCAN+rVV10": 3.84, "r²SCAN": 3.64, "PBEsol": 4.02, "LDA": 4.03, "HSE06": 3.72}, "e31f_C_per_m2": {"r²SCAN+rVV10": -0.9, "r²SCAN": -0.82, "PBEsol": -0.88, "LDA": -0.97, "HSE06": -0.84}, "thickness_coupling_kt2_percent": {"r²SCAN+rVV10": 3.8, "r²SCAN": 3.3, "PBEsol": 3.7, "LDA": 4.1, "HSE06": 3.6}, "C33_GPa": {"r²SCAN+rVV10": 296, "r²SCAN": 294, "PBEsol": 280, "LDA": 297, "HSE06": 297}, "C11_GPa": {"r²SCAN+rVV10": 296, "r²SCAN": 294, "PBEsol": 281, "LDA": 298, "HSE06": 301}, "C12_GPa": {"r²SCAN+rVV10": 134, "r²SCAN": 129, "PBEsol": 127, "LDA": 137, "HSE06": 131}, "C13_GPa": {"r²SCAN+rVV10": 110, "r²SCAN": 106, "PBEsol": 104, "LDA": 113, "HSE06": 107}, "C44_GPa": {"r²SCAN+rVV10": 78, "r²SCAN": 79, "PBEsol": 74, "LDA": 77, "HSE06": 82}, "sound_speed_along_c_km_per_s": {"r²SCAN+rVV10": 7.34, "r²SCAN": 7.32, "PBEsol": 7.14, "LDA": 7.28, "HSE06": 7.36}, "gap_eV": {"r²SCAN+rVV10": 2.07, "r²SCAN": 2.07, "PBEsol": 1.63, "LDA": 1.81, "HSE06": 2.93}, "lattice_constants_A": {"r²SCAN+rVV10": [3.266, 5.227], "r²SCAN": [3.273, 5.239], "PBEsol": [3.269, 5.232], "LDA": [3.239, 5.185], "HSE06": [3.274, 5.231]}, "what_explains_them_in_r²SCAN+rVV10": {"c_over_a": 1.6, "mean_u": 0.3819, "least_and_most_buckling_of_a_column_A": [0.33, 0.71], "volume_per_cation_site_A3": 24.14, "density_g_per_cm3": 5.712, "by_element": {"Ga": {"coordination": 3.9, "bond_A": 1.954, "bader_charge_e": 1.65, "born_charge_11_33_e": [2.67, 2.79], "shift_against_N_pm_per_MV_per_cm": 0.28, "shift_against_N_pm_per_percent_of_strain": 0.76}, "Ca": {"coordination": 4.0, "bond_A": 2.266, "bader_charge_e": 1.46, "born_charge_11_33_e": [2.18, 2.4], "shift_against_N_pm_per_MV_per_cm": 0.38, "shift_against_N_pm_per_percent_of_strain": 2.85}, "Zr": {"coordination": 4.1, "bond_A": 2.075, "bader_charge_e": 2.31, "born_charge_11_33_e": [3.86, 4.36], "shift_against_N_pm_per_MV_per_cm": 0.45, "shift_against_N_pm_per_percent_of_strain": 1.92}, "N": {"coordination": 3.8, "bond_A": 1.97, "bader_charge_e": -1.68, "born_charge_11_33_e": [-2.73, -2.89]}}, "largest_shear_stress_that_the_held_shape_leaves_GPa": 0.5, "effective_polar_frequency_11_33_per_cm": [523, 471], "ions'_part_of_the_permittivity_33": {"linear": 6.71, "between fields of ±1 MV/cm": 6.71}, "with_the_ions_clamped": {"e33_C_per_m2": -0.86, "C33_GPa": 400}, "ions'_part_of_e33_C_per_m2": {"linear": 1.99, "between strains of ±0.5%": 1.99}}}}, "changes": {"from": "GaN, stress-free", "the wurtzite phase's static permittivity along c": {"r²SCAN+rVV10": 2.07, "r²SCAN": 2.1, "PBEsol": 2.25, "LDA": 2.24, "HSE06": 2.05, "methods_agree_on_the_sign": "yes"}, "the wurtzite phase's e33, in C/m²": {"r²SCAN+rVV10": 0.35, "r²SCAN": 0.34, "PBEsol": 0.37, "LDA": 0.39, "HSE06": 0.33, "methods_agree_on_the_sign": "yes"}, "the wurtzite phase's d33 with its plane clamped, in pm/V": {"r²SCAN+rVV10": 1.88, "r²SCAN": 1.82, "PBEsol": 2.06, "LDA": 2.05, "HSE06": 1.8, "methods_agree_on_the_sign": "yes"}, "the wurtzite phase's thickness coupling kt², in %": {"r²SCAN+rVV10": 2.2, "r²SCAN": 1.9, "PBEsol": 2.2, "LDA": 2.4, "HSE06": 2.0, "methods_agree_on_the_sign": "yes"}, "the wurtzite phase's C33, in GPa": {"r²SCAN+rVV10": -108, "r²SCAN": -105, "PBEsol": -102, "LDA": -112, "HSE06": -104, "methods_agree_on_the_sign": "yes"}}, "r²SCAN+rVV10_structure_of_the_wurtzite_phase": {"cell_A": [[9.798, 0.0, 0.0], [0.0, 11.314, 0.0], [0.0, 0.0, 10.454]], "fractional_positions": {"Ga": "0.9998 0.9995 0.9991; 0.1644 0.2463 0.9964; 0.0010 0.1625 0.2504; 0.1605 0.4063 0.2511; 0.9976 0.9989 0.5021; 0.1610 0.2498 0.5020; 0.9975 0.1660 0.7491; 0.1633 0.4104 0.7487; 0.0064 0.5022 0.9950; 0.1571 0.7561 0.0021; 0.0002 0.6713 0.2562; 0.1593 0.9246 0.2521; 0.9951 0.5011 0.5082; 0.1577 0.7567 0.5026; 0.9992 0.6681 0.7482; 0.1606 0.9187 0.7529; 0.3300 0.9975 0.9991; 0.5001 0.2533 0.0022; 0.3309 0.1721 0.2461; 0.5041 0.4036 0.2532; 0.5033 0.2448 0.4978; 0.3320 0.1576 0.7522; 0.3291 0.4913 0.0130; 0.5001 0.7512 0.9985; 0.5051 0.9286 0.2558; 0.5069 0.7548 0.5049; 0.4967 0.9156 0.7493; 0.8326 0.2514 0.9926; 0.6679 0.1599 0.2543; 0.6720 0.9969 0.5056; 0.8344 0.2462 0.5038; 0.6664 0.1657 0.7448; 0.8375 0.4183 0.7532; 0.6639 0.5002 0.9953; 0.8417 0.7506 0.9949; 0.8361 0.9237 0.2555; 0.6765 0.5007 0.5094; 0.8377 0.7529 0.5064; 0.6744 0.6716 0.7491; 0.8405 0.9151 0.7494", "Ca": "0.3336 0.0090 0.4943; 0.5031 0.4042 0.7487; 0.3301 0.6679 0.7644; 0.6659 0.0035 0.9852", "Zr": "0.3267 0.6720 0.2269; 0.3294 0.4946 0.4829; 0.8391 0.4128 0.2454; 0.6713 0.6737 0.2495", "N": "0.9974 0.0035 0.1872; 0.1604 0.2477 0.1839; 0.9983 0.1649 0.4385; 0.1434 0.4120 0.4355; 0.9986 0.0046 0.6885; 0.1640 0.2452 0.6908; 0.9975 0.1663 0.9376; 0.1675 0.4136 0.9404; 0.0110 0.5075 0.1854; 0.1501 0.7615 0.1903; 0.9965 0.6628 0.4414; 0.1447 0.9105 0.4317; 0.0015 0.4992 0.6943; 0.1465 0.7609 0.6848; 0.0038 0.6638 0.9377; 0.1636 0.9179 0.9441; 0.3319 0.0028 0.1947; 0.5051 0.2437 0.1903; 0.3298 0.2022 0.4251; 0.5209 0.4136 0.4419; 0.3270 0.9943 0.7082; 0.4962 0.2182 0.6759; 0.3338 0.1673 0.9434; 0.4949 0.4213 0.9655; 0.3321 0.4851 0.2123; 0.5038 0.7649 0.1887; 0.3329 0.6778 0.4344; 0.5224 0.9088 0.4364; 0.3124 0.4884 0.6692; 0.5195 0.7559 0.6857; 0.3272 0.6616 0.9944; 0.4761 0.9027 0.9333; 0.6715 0.0002 0.2019; 0.8337 0.2408 0.1852; 0.6716 0.1641 0.4413; 0.8355 0.4141 0.4426; 0.6721 0.9976 0.6974; 0.8342 0.2530 0.6896; 0.6645 0.1967 0.9260; 0.8372 0.4214 0.9467; 0.6617 0.4981 0.1892; 0.8442 0.7569 0.1869; 0.6734 0.6643 0.4445; 0.8354 0.9152 0.4434; 0.6889 0.5108 0.6905; 0.8376 0.7513 0.6908; 0.6686 0.6678 0.9453; 0.8562 0.9054 0.9317"}}, "run_times": ["one phase's search with PET-MAD, and its r²SCAN+rVV10 relaxations in our DFT code, 2 runs (96 atoms): 117 to 131 s each on 8 vCPUs (AMD EPYC).", "r²SCAN+rVV10 relaxations and responses to fields and strains, for 1 phase, in our DFT code (96 atoms): 118 s on one H200.", "the phases relaxed again in r²SCAN, in our DFT code, with steps from PET-MAD (96 atoms): 64 s on 8 vCPUs (AMD EPYC).", "r²SCAN relaxations and responses to fields and strains, for 1 phase, in our DFT code (96 atoms): 83 s on one H200.", "the phases relaxed again in PBEsol, in our DFT code, with steps from PET-MAD (96 atoms): 54 s on 8 vCPUs (AMD EPYC).", "PBEsol relaxations and responses to fields and strains, for 1 phase, in our DFT code (96 atoms): 88 s on one H200.", "the phases relaxed again in LDA, in our DFT code, with steps from PET-MAD (96 atoms): 61 s on 8 vCPUs (AMD EPYC).", "LDA relaxations and responses to fields and strains, for 1 phase, in our DFT code (96 atoms): 57 s on one H200.", "HSE06 relaxations and responses to fields and strains, for 1 phase, in our DFT code (96 atoms): 202 s on one H200."]}